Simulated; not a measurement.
{"formula": "Y2ScAg", "space_group": "P4mm", "property": "a calculation that gave no result", "of": {"calculation": "magnetocrystalline anisotropy", "settings": {"functional": "r2SCAN", "self-consistent": false}}, "method": {"name": "magnetocrystalline anisotropy, for the crystal as relaxed in r²SCAN", "program": "dft"}, "notes": ["The remaining notes are on the crystal's structure and ground state.", "r²SCAN can give a metal moments that are too large, or that the real one lacks, and can choose the wrong order."], "caution": "The crystal's structure or ground state is in some doubt; see the notes after the results.", "structure": {"cell": {"a": 3.53, "c": 8.532}, "sites": [["Y", "1a", 0, 0, 0], ["Y", "1b", 0.5, 0.5, 0.3097], ["Sc", "1a", 0, 0, 0.5877], ["Ag", "1b", 0.5, 0.5, 0.7681]], "relaxed_in": "r²SCAN", "starting_structure": "a calculated one from the Alexandria database"}, "ground_state": {"method": "r²SCAN", "program": "dft", "energy_above_hull_meV_per_atom": 70, "magnetic_order": "antiferromagnetic"}, "notes_on_the_results": {"notes": ["The anisotropy is not settled, since the spins' response to spin–orbit coupling could not be solved.", "The remaining notes are on the crystal's structure and ground state.", "In its magnetic order, a distortion strains the crystal by up to 0.3%, which is averaged out in the structure that is given."]}, "run_times": {"this_calculation": ["r²SCAN single point with force-theorem magnetic anisotropy, stopped by an error (8 atoms, 216 k-points, spin-polarised): 4.2 min on 16 vCPUs (Intel Xeon)."]}}